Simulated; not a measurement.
{"formula": "K2Li2P2O7", "space_group": "C2/c", "property": "relaxed structure and formation energy", "method": {"name": "r²SCAN", "program": "dft", "known_error": "On oxides and halides in our tests, it missed measured formation enthalpies by 0.07 eV per atom and volumes by 1% on average. Its competing phases and elements may have used any of our builds. Put on one zero, their energies agreed within 0.13 meV per atom in nine of ten, but about one magnetic run in fifty ended in another state."}, "notes": ["A learned potential took the relaxation's first steps, and DFT finished it. No distortion of lower symmetry was looked for, except any that an order of spins or orbitals brings, so the crystal may be unstable against one.", "The hull is built from a list of measured and predicted phases of these elements, in the same method. Most of those were relaxed by a learned potential and then loosely by DFT, which in a few left the potential's cell as it was.", "A label such as O1 counts that element's sites, in the structure's order.", "The formation energy is relative to bcc K, bcc Li, black P (measured enthalpies usually start from red P or else from white P, which lies higher) and O₂ molecules.", "Our list of phases has no other structure of this formula, so none was compared.", "The gap in r²SCAN is typically 20 to 30% too narrow, by our tests."], "values": {"formation_energy_eV_per_atom": -2.515, "energy_above_hull_meV_per_atom": 0, "cohesive_energy_eV_per_atom": 4.94, "band_gap_eV": 5.97, "gap_is_direct": true, "least_direct_gap_eV": 5.97, "density_g_per_cm3": 2.6, "volume_Å3_per_atom": 13.07, "magnetic_order": "none", "dimensions_of_bonding": 3, "is_polar": false, "nearest_neighbours_Å": {"P–O": 1.51, "Li–O": 1.93, "K–O": 2.62}, "neighbours": {"K": "9 O at 2.62 to 3.09 Å", "Li": "4 O at 1.93 to 1.98 Å [LiO₄ tetrahedron, angles 97 to 121°]", "P": "4 O at 1.51 to 1.64 Å", "O1": "2 P at 1.64 Å (129° apart) and 2 K at 2.80 Å", "O2": "1 P at 1.51 Å, 1 Li at 1.93 Å and 3 K (1 at 2.62, 1 at 2.94 and 1 at 3.09 Å)", "O3": "1 P at 1.52 Å, 1 Li at 1.96 Å and 3 K (1 at 2.74, 1 at 2.91 and 1 at 3.00 Å)", "O4": "1 P at 1.53 Å, 2 Li at 1.97 and 1.98 Å and 2 K at 2.85 and 3.00 Å"}, "shortest_distances_of_other_pairs_Å": {"Li–Li": 2.61, "K–P": 3.18, "K–Li": 3.19, "K–K": 3.85}, "lowest_mixture_of_other_formulas": [{"formula": "K3LiP2O7", "space_group": "C222_1", "share_of_atoms": 0.5, "formation_energy_eV_per_atom": -2.495, "structure_is_from": "the Materials Project"}, {"formula": "Li3PO4", "space_group": "Pmn2_1", "share_of_atoms": 0.308, "formation_energy_eV_per_atom": -2.588, "structure_is_from": "the Materials Project"}, {"formula": "KPO3", "space_group": "P2_1/c", "share_of_atoms": 0.192, "formation_energy_eV_per_atom": -2.45, "structure_is_from": "the Materials Project"}], "energy_above_that_mixture_meV_per_atom": 0}, "structure": {"cell": {"a": 9.809, "b": 5.511, "c": 13.408, "beta": 110.29}, "sites": [["K", "8f", 0.0836, 0.1538, 0.1395], ["Li", "8f", 0.2137, 0.3698, 0.5709], ["P", "8f", 0.0863, 0.3515, 0.8652], ["O", "4e", 0, 0.5216, 0.25], ["O", "8f", 0.0282, 0.3027, 0.5852], ["O", "8f", 0.1597, 0.1246, 0.8438], ["O", "8f", 0.191, 0.4469, 0.422]], "relaxed_in": "r²SCAN", "before_relaxation": {"source": "a calculated one from the Open Quantum Materials Database", "space_group": "C2/c", "cell": {"a": 9.766, "b": 5.493, "c": 13.312, "beta": 110.29}, "sites": [["K", "8f", 0.0846, 0.1517, 0.1411], ["Li", "8f", 0.2139, 0.3716, 0.5712], ["P", "8f", 0.0878, 0.3516, 0.8655], ["O", "4e", 0, 0.5153, 0.25], ["O", "8f", 0.026, 0.3023, 0.5827], ["O", "8f", 0.1594, 0.1226, 0.8407], ["O", "8f", 0.1956, 0.448, 0.4229]]}}, "notes_on_the_results": {"notes": ["Through its 4 O, Li shares an edge with 1 Li, and corners with 4 P. Through its 4 O, P shares corners with 4 Li and 1 P (P–O–P 129°). That count leaves out K.", "The relaxed crystal is itself among the listed phases, one from OQMD.", "No moments survive from a start with parallel spins.", "The band gap is direct, at Γ."]}, "run_times": {"relaxation_and_ground_state": ["The learned potential PET-MAD, first guess at the structure, which DFT may not use (26 atoms): 11 s on 4 vCPUs (Intel Xeon).", "r²SCAN single point, 2 runs (26 atoms): 16 s (120 k-points) and 19 s (36 k-points, spin-polarised) on 16 vCPUs (Intel Xeon).", "r²SCAN relaxation (26 atoms, 36 k-points, 6 steps): 18 s on 16 vCPUs (Intel Xeon).", "r²SCAN single point with band energies (26 atoms, 32 k-points, bands at 73 k-points): 26 s on 16 vCPUs (Intel Xeon).", "r²SCAN single point with band energies (26 atoms, 32 k-points, bands at 5 k-points): 20 s on 4 vCPUs (Intel Xeon).", "Together these used 23 vCPU-minutes."]}}